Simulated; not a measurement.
{"formula": "BiAlV2O8", "space_group": "P-3m1", "property": "relaxed structure and formation energy", "method": {"name": "r²SCAN", "program": "dft", "known_error": "On oxides and halides in our tests, it missed measured formation enthalpies by 0.07 eV per atom and volumes by 1% on average. Its competing phases and elements may have used any of our builds. Put on one zero, their energies agreed within 0.13 meV per atom in nine of ten, but about one magnetic run in fifty ended in another state."}, "notes": ["A learned potential took the relaxation's first steps, and DFT finished it. No distortion of lower symmetry was looked for, except any that an order of spins or orbitals brings, so the crystal may be unstable against one.", "The values with spin–orbit coupling rest on a further run, with no atom moved. All the others leave it out. In our tests on four compounds of Pb, formation energies lay 0.12 eV per atom below measured enthalpies on average without the coupling, and 0.03 below with it.", "The hull is built from a list of measured and predicted phases of these elements, in the same method. Most of those were relaxed by a learned potential and then loosely by DFT, which in a few left the potential's cell as it was.", "In our tests the cohesive energies of 22 transition metals missed by 0.4 eV per atom on average, and a compound carries its elements' errors in proportion.", "Without spin–orbit coupling, which lowers free atoms of Tl, Pb, Bi and Po, the cohesive energy is too high.", "A label such as O1 counts that element's sites, in the structure's order.", "Our list of phases has no other structure of this formula, so none was compared.", "With spin–orbit coupling a gap in r²SCAN is usually too narrow, so it needn't be nearer the real one than the gap without."], "structure": {"cell": {"a": 5.452, "c": 6.202}, "sites": [["Bi", "1a", 0, 0, 0], ["Al", "1b", 0, 0, 0.5], ["V", "2d", "1/3", "2/3", 0.232], ["O", "2d", "1/3", "2/3", 0.969], ["O", "6i", 0.1564, 0.8436, 0.3095]], "relaxed_in": "r²SCAN", "before_relaxation": {"source": "a calculated one from the Alexandria database", "space_group": "P-3m1", "cell": {"a": 5.551, "c": 6.233}, "sites": [["Bi", "1a", 0, 0, 0], ["Al", "1b", 0, 0, 0.5], ["V", "2d", "1/3", "2/3", 0.232], ["O", "2d", "1/3", "2/3", 0.9657], ["O", "6i", 0.1554, 0.8446, 0.3085]]}}, "values": {"formation_energy_eV_per_atom": -2.413, "energy_above_hull_meV_per_atom": 74, "cohesive_energy_eV_per_atom": 5.57, "band_gap_eV": 2.97, "gap_is_direct": false, "least_direct_gap_eV": 3.07, "density_g_per_cm3": 4.85, "volume_Å3_per_atom": 13.3, "magnetic_order": "none", "formation_energy_with_spin_orbit_eV_per_atom": -2.367, "band_gap_with_spin_orbit_eV": 2.41, "least_direct_gap_with_spin_orbit_eV": 2.53, "dimensions_of_bonding": 3, "is_polar": false, "nearest_neighbours_Å": {"V–O": 1.63, "Al–O": 1.89, "Bi–O": 2.42}, "neighbours": {"Bi": "6 O at 2.42 Å", "Al": "6 O at 1.89 Å [AlO₆ octahedron, angles 85 to 95°]", "V": "4 O (1 at 1.63 and 3 at 1.74 Å) [VO₄ tetrahedron, angles 106 to 113°]", "O1": "1 V at 1.63 Å", "O2": "1 V at 1.74 Å, 1 Al at 1.89 Å (V–O–Al 157°) and 1 Bi at 2.42 Å"}, "shortest_distances_of_other_pairs_Å": {"Bi–Al": 3.1, "Bi–V": 3.46, "Al–V": 3.56}, "lowest_mixture_of_other_formulas": [{"formula": "AlVO4", "space_group": "P-1", "share_of_atoms": 0.5, "formation_energy_eV_per_atom": -2.858, "structure_is_from": "the Materials Project"}, {"formula": "BiVO4", "space_group": "I4_1/a", "share_of_atoms": 0.5, "formation_energy_eV_per_atom": -2.116, "structure_is_from": "the Materials Project"}], "energy_above_that_mixture_meV_per_atom": 74}, "notes_on_the_results": {"notes": ["Through its 6 O, Bi shares faces with 2 Al, and corners with 6 V. Through its 6 O, Al shares faces with 2 Bi, and corners with 6 V. Through its 4 O, V shares corners with 3 Bi and 3 Al.", "The formation energy is relative to rhombohedral Bi, fcc Al, bcc V and O₂ molecules.", "No moments survive from a start with parallel spins.", "The band gap is indirect, from H to A. The least direct gap lies at Γ.", "Without spin–orbit coupling, a wide gap in r²SCAN of an oxide of Bi is typically within about 10% of the measured edge of absorption."]}, "run_times": {"relaxation_and_ground_state": ["The learned potential PET-OMat, first guess at the structure, which DFT may not use (12 atoms): 12 s on 4 vCPUs (AMD EPYC).", "r²SCAN single point, 3 runs (12 atoms): from 7 s (4×4×4 k-mesh) to 12 s (72 k-points, spin-polarised) on 4 vCPUs (AMD EPYC), summing to 28 s.", "r²SCAN relaxation (12 atoms, 72 k-points, 6 steps): 12 s on 4 vCPUs (AMD EPYC).", "r²SCAN single point with band energies, 3 runs (12 atoms, 72 k-points): from 8 s (bands at 21 k-points) to 11 s (bands at 42 k-points) on 4 vCPUs (AMD EPYC), summing to 29 s.", "r²SCAN+SOC single point with band energies, 2 runs (12 atoms, 4×4×4 k-mesh): 8 s (bands at 9 k-points) and 8 s (with a search for the band edges over many further k-points) on 16 vCPUs (AMD EPYC).", "Together these used 9.7 vCPU-minutes."]}}